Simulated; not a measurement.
{"formula": "Tl2ZrI4Br2", "space_group": "C2/m", "property": "spin–orbit splittings at the band edges", "method": {"name": "r²SCAN with spin–orbit coupling", "program": "dft", "known_error": "In our tests on 11 semiconductors with no atom heavier than tellurium, r²SCAN's split-off energies were typically 5% under the measured ones (in Carrier and Wei, arXiv:cond-mat/0403409), while its gaps are usually too narrow, and its spin splittings have had only one test against measurement (Sakano et al., arXiv:1205.3005)."}, "notes": ["The bands, and so the gap, were made self-consistent with spin–orbit coupling, with no atom moved.", "The crystal has an inversion, which with time reversal keeps every level twofold, so no band's spins are split.", "Coordinates of k are in the reciprocal axes of the conventional cell.", "The remaining notes are on the crystal's structure and ground state.", "The gap of a halide in r²SCAN+rVV10 is typically 25 to 35% too narrow, by our tests.", "With spin–orbit coupling a gap in r²SCAN+rVV10 is usually too narrow, so it needn't be nearer the real one than the gap without."], "values": {"r²SCAN_gap_without_the_coupling_eV": 2.01, "r²SCAN_gap_with_the_coupling_eV": 1.88, "valence_top_at": "near k = (0.33, 0, 0)", "conduction_bottom_at": "Γ", "valence_spin_splitting_meV": 0, "valence_spin_splitting_coefficient_α_eV_Å": 0, "conduction_spin_splitting_meV": 0, "conduction_spin_splitting_coefficient_α_eV_Å": 0}, "structure": {"cell": {"a": 13.064, "b": 8.004, "c": 8.041, "beta": 128.29}, "sites": [["Tl", "4i", 0.2462, 0, 0.7563], ["Zr", "2a", 0, 0, 0], ["I", "8j", 0.0422, 0.2516, 0.2907], ["Br", "4i", 0.2474, 0, 0.1778]], "relaxed_in": "r²SCAN+rVV10", "starting_structure": "a calculated one from the Alexandria database"}, "ground_state": {"method": "r²SCAN+rVV10", "program": "dft", "energy_above_hull_meV_per_atom": 15, "magnetic_order": "none"}, "notes_on_the_results": {"notes": ["Without the coupling, neither edge is a threefold level that lies clear of the other bands, so no split-off energy is given."]}, "run_times": {"this_property": ["r²SCAN single point, 2 runs (9 atoms): 14 s (3×3×3 k-mesh) and 25 s (5×5×5 k-mesh) on 4 vCPUs (Intel Xeon).", "r²SCAN single point with band energies, 4 runs (9 atoms, 3×3×3 k-mesh): from 11 s (bands at 15 k-points) to 29 s (bands at 68 k-points) on 4 vCPUs (Intel Xeon), summing to 70 s.", "r²SCAN+SOC single point with band energies (9 atoms, 3×3×3 k-mesh, with a search for the band edges over many further k-points): 18 s on 16 vCPUs (Intel Xeon).", "Together these used 12 vCPU-minutes."]}}